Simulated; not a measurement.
{"formula": "MgCu3Zn9", "space_group": "C2/m", "property": "plasma frequency and Fermi velocity", "method": {"name": "r²SCAN", "program": "The DFT code and BoltzTraP2 26.3.1", "known_error": "In our tests on 28 metals, its plasma frequencies missed the measured ones by 13% in the median and were mostly too high, most of all in the magnets Fe and FeSn, at 1.7 and 2.6 times the measured."}, "notes": ["BoltzTraP2 interpolated the bands from 2390 irreducible k-points. The sums over the Fermi surface are at 300 K, without spin–orbit coupling. The plasma frequency is Drude's, unscreened. All electrons are taken to have one mean free path λ, which isn't calculated. Correlations that make electrons heavier are left out."], "values": {"plasma_frequency_eV": 5.61, "rms_fermi_velocity_1e5_m_per_s": 8.42, "resistivity_times_mean_free_path_1e-16_ohm_m2": 14.4, "lowest_plasma_frequency_eV": 5.36, "highest_plasma_frequency_eV": 5.96, "resistivity_times_mean_free_path_along_best_axis_1e-16_ohm_m2": 12.6, "resistivity_times_mean_free_path_along_worst_axis_1e-16_ohm_m2": 16.0}, "structure": {"cell": {"a": 4.994, "b": 12.09, "c": 6.535, "beta": 111.8}, "sites": [["Mg", "2a", 0, 0, 0], ["Cu", "2c", 0, 0, 0.5], ["Cu", "4e", 0.25, 0.25, 0], ["Zn", "2d", 0, 0.5, 0.5], ["Zn", "8j", 0.1114, 0.3899, 0.2166], ["Zn", "8j", 0.1616, 0.1755, 0.3434]], "relaxed_in": "r²SCAN", "starting_structure": "a calculated one from the Alexandria database"}, "ground_state": {"method": "r²SCAN", "program": "dft", "energy_above_hull_meV_per_atom": 28, "magnetic_order": "none"}, "notes_on_the_results": {"notes": ["The plasma frequency is 5.96 eV at 4° from the normal to the bc plane, 5.49 at 4° from c and 5.36 along b, with a root mean square of 5.61. On their own k-mesh, these sums have 0.24 states per eV and atom at the Fermi level.", "The resistivity times λ is 12.6 × 10⁻¹⁶ Ω m² at 3° from the normal to the bc plane, 15.2 at 3° from c and 16.0 along b, with a harmonic mean of 14.4."]}, "run_times": {"this_property": ["r²SCAN single point with band energies, 8 runs (13 atoms, 288 k-points): from 11 s (bands at 124 k-points) to 57 s (bands at 1,195 k-points) on 16 vCPUs, summing to 3.7 min.", "BoltzTraP2, band interpolation and Boltzmann transport, 4 runs (13 atoms): from 16 s (8 bands, 124 irreducible k-points) to 57 s (8 bands, 2,390 irreducible k-points) on 4 vCPUs (AMD EPYC), summing to 1.9 min.", "Together these used 67 vCPU-minutes."]}}